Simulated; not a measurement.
{"formula": "Zn3SiAs4", "space_group": "Pmn2_1", "property": "Bader charges", "method": {"name": "r²SCAN, with Bader's analysis of the density", "program": "our DFT code", "known_error": "In our tests on over 100 crystals, our DFT code's and VASP's mean charges of an element differed by 0.01 e in the median, and by about 0.3 e at most, in perchlorates, where our DFT code's match a calculation with all the electrons."}, "notes": ["Sites are numbered by element in the order of the structure's list, and are given only where an element's atoms differ by 0.05 e or more.", "A Bader charge is not an oxidation state: in a salt it's usually smaller, and in an alloy it also counts how the atoms share the space.", "Our own script averages the atoms' charges, and gives any maximum of the density on a bond between two like atoms of a non-metal or metalloid to those atoms.", "Electrons between the atoms, as in an electride, count as an atom's unless the density has a maximum there."], "values": {"mean_charges_e": {"Zn": 0.54, "Si": 1.3, "As": -0.73}, "charges_of_unlike_sites_e": {"As1": -0.68, "As2": -0.7, "As3": -0.76}, "mean_basin_volumes_Å3": {"Zn": 15.9, "Si": 13.7, "As": 28.1}}, "structure": {"cell": {"a": 7.639, "b": 6.815, "c": 6.676}, "sites": [["Zn", "2a", 0, 0.1587, 0], ["Zn", "4b", 0.2485, 0.6628, 0.0053], ["Si", "2a", 0, 0.8336, 0.4938], ["As", "2a", 0, 0.1553, 0.3621], ["As", "2a", 0, 0.8334, 0.8487], ["As", "4b", 0.2466, 0.6699, 0.3673]], "relaxed_in": "r²SCAN", "starting_structure": "a calculated one from the Alexandria database"}, "ground_state": {"method": "r²SCAN", "program": "our DFT code", "energy_above_hull_meV_per_atom": 110, "magnetic_order": "none"}, "run_times": {"this_property": ["Our DFT code, r²SCAN single point with Bader charges (16 atoms, 256 k-points): 44 s on 16 vCPUs (Intel Xeon)."]}}